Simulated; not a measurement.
{"formula": "Cr2PdPt9", "space_group": "P4/mmm", "property": "magnetic ground state among collinear orders", "method": {"name": "r²SCAN", "program": "dft", "known_error": "On metals of V to Ni other than oxides and halides in our tests, it told rightly whether a magnet has a net moment or is an antiferromagnet in 82 of 96, made strong magnets' net moments 14% too large on average, and gave moments to 13 of 22 that have no magnetic order. Its competing phases and elements may have used any of our builds. Put on one zero, their energies agreed within 0.13 meV per atom in nine of ten, but about one magnetic run in fifty ended in another state."}, "notes": ["The moments are spins alone, and a site's is that within a sphere whose radius is about 0.4 of its atom's shortest bond.", "The values with spin–orbit coupling rest on a further run, with no atom moved and the spins started along c. All the others leave it out.", "r²SCAN puts the magnetic metals Cr, Fe and Co too low in energy beside many of their compounds, so one that has been made can seem unstable, most of all where that element is among its competing phases.", "Plain r²SCAN's moments in the antiferromagnetic metals that we tested were about right where the measured ones are large, but 1 to 2 μB too high where those are about 2 μB or less. Plain r²SCAN also gives moments, small or large, to many metals that have no magnetic order."], "caution": "Some of these results are doubtful; see the notes after them.", "values": {"magnetic_order": "antiferromagnetic", "kind_of_order_is_decided_in_this_method": true, "net_moment_μB_per_formula_unit": 0.0, "site_moments_μB": {"Cr": [3.13, -3.13], "Pd": [0.21, -0.21]}, "with_spin_orbit": {"sizes_of_spin_moments_μB": {"Cr": 3.14, "Pd": 0.2}}, "without_it_on_the_same_k_points": {"sizes_of_spin_moments_μB": {"Cr": 3.14, "Pd": 0.22}}, "list_of_orders": [{"order": "the ground state's order (spins opposed in all of the Cr–Cr pairs at 3.91 Å and none at 7.81 Å)", "energy_meV_per_magnetic_atom": -43}, {"order": "spins opposed in all of the Cr–Cr pairs at 3.91 Å and all at 7.81 Å", "energy_meV_per_magnetic_atom": -37}, {"order": "spins opposed in none of the Cr–Cr pairs at 3.91 Å and all at 7.81 Å", "energy_meV_per_magnetic_atom": -30}, {"order": "spins opposed in 1/5 of the Cr–Cr pairs at 3.91 Å and all at 7.81 Å", "energy_meV_per_magnetic_atom": -14.5}, {"order": "parallel spins", "energy_meV_per_magnetic_atom": 0}]}, "structure": {"cell": {"a": 3.908, "c": 11.747}, "sites": [["Cr", "2g", 0, 0, 0.3321], ["Pd", "1a", 0, 0, 0], ["Pt", "1c", 0.5, 0.5, 0], ["Pt", "2e", 0, 0.5, 0.5], ["Pt", "2h", 0.5, 0.5, 0.3354], ["Pt", "4i", 0, 0.5, 0.1713]], "relaxed_in": "r²SCAN", "starting_structure": "a calculated one from the Alexandria database"}, "ground_state": {"method": "r²SCAN", "program": "dft", "energy_above_hull_meV_per_atom": 3}, "notes_on_the_results": {"notes": ["By their coarse meshes of k-points, the list's energies can be several meV off.", "Spins are opposed in all of the Cr–Cr pairs at 3.91 Å and in all at 3.94 Å. The spins form (111) layers 0.9 to 1.8 Å apart, two up and two down.", "This is the lowest state found from 12 collinear starts. The list's distances and energies, per Cr, are from rougher runs with fewer k-points, on the structure relaxed from parallel spins. With the two compared states relaxed and with the full k-points, this state lies 33 meV per Cr below parallel spins. The list leaves out further states, from −6.6 up."]}}